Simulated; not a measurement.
{"formula": "Sc3Au4Zn2Ga2", "space_group": "P-3m1", "property": "relaxed structure and formation energy", "method": {"name": "r²SCAN", "program": "our DFT code", "known_error": "On alloys and other crystals with few anions or none in our tests, it missed measured formation enthalpies by 0.05 eV per atom and volumes by 1.5% on average. Its competing phases and elements may have used any of our builds. Put on one zero, their energies agreed within 0.13 meV per atom in nine of ten, but about one magnetic run in fifty ended in another state."}, "notes": ["A learned potential took the relaxation's first steps, and DFT finished it. No distortion of lower symmetry was looked for, except any that an order of spins or orbitals brings, so the crystal may be unstable against one.", "The values with spin–orbit coupling rest on a further run, with no atom moved. All the others leave it out. In our tests on six compounds, our DFT code and VASP differed by 0.01 eV per atom on average in the coupling's effect on the formation energy.", "The hull is built from a list of measured and predicted phases of these elements, in the same method. Most of those were relaxed by a learned potential and then loosely by DFT, which in a few left the potential's cell as it was.", "In our tests the cohesive energies of 22 transition metals missed by 0.4 eV per atom on average, and a compound carries its elements' errors in proportion.", "The states at the Fermi level are averaged over about 0.1 eV.", "A label such as Sc1 counts that element's sites, in the structure's order.", "The formation energy is relative to hcp Sc (ferromagnetic in r²SCAN, unlike the real metal; the moments lower that metal by about 40 meV per Sc atom), fcc Au, hcp Zn and α-Ga.", "Our list of phases has no other structure of this formula, so none was compared."], "caution": "Some of these results are doubtful; see the notes after them.", "structure": {"cell": {"a": 4.42, "c": 12.153}, "sites": [["Sc", "1a", 0, 0, 0], ["Sc", "2c", 0, 0, 0.2721], ["Au", "2d", "1/3", "2/3", 0.1235], ["Au", "2d", "1/3", "2/3", 0.6326], ["Zn", "2d", "1/3", "2/3", 0.4235], ["Ga", "2d", "1/3", "2/3", 0.8633]], "relaxed_in": "r²SCAN", "before_relaxation": {"source": "a calculated one from the Alexandria database", "space_group": "P-3m1", "cell": {"a": 4.44, "c": 12.434}, "sites": [["Sc", "1a", 0, 0, 0], ["Sc", "2c", 0, 0, 0.2673], ["Au", "2d", "1/3", "2/3", 0.1209], ["Au", "2d", "1/3", "2/3", 0.6368], ["Zn", "2d", "1/3", "2/3", 0.427], ["Ga", "2d", "1/3", "2/3", 0.8641]]}}, "values": {"formation_energy_eV_per_atom": -0.629, "energy_above_hull_meV_per_atom": 59, "cohesive_energy_eV_per_atom": 3.76, "band_gap_eV": 0.0, "states_at_fermi_level_per_eV_per_atom": 0.43, "unenhanced_sommerfeld_coefficient_mJ_per_K2_per_mol_of_atoms": 1.02, "density_g_per_cm3": 9.64, "volume_Å3_per_atom": 18.69, "magnetic_order": "none", "formation_energy_with_spin_orbit_eV_per_atom": -0.656, "band_gap_with_spin_orbit_eV": 0.0, "states_at_fermi_level_with_spin_orbit_per_eV_per_atom": 0.4, "dimensions_of_bonding": 3, "is_polar": false, "nearest_neighbours_Å": {"Au–Zn": 2.54, "Au–Ga": 2.56, "Sc–Au": 2.8}, "neighbours": {"Sc1": "6 Au at 2.96 Å, 6 Ga at 3.04 Å and 2 Sc at 3.31 Å", "Sc2": "6 Au (3 at 2.80 and 3 at 3.13 Å), 3 Ga at 3.04 Å, 3 Zn at 3.15 Å and 1 Sc at 3.31 Å", "Au1": "4 Ga (3 at 2.56 and 1 at 3.16 Å) and 6 Sc (3 at 2.96 and 3 at 3.13 Å)", "Au2": "4 Zn (1 at 2.54 and 3 at 2.64 Å), 3 Sc at 2.80 Å and 1 Ga at 2.80 Å", "Zn": "4 Au (1 at 2.54 and 3 at 2.64 Å), 3 Sc at 3.15 Å and 3 Zn at 3.16 Å", "Ga": "5 Au (3 at 2.56, 1 at 2.80 and 1 at 3.16 Å) and 6 Sc at 3.04 Å"}, "shortest_distances_of_other_pairs_Å": {"Au–Au": 3.91}, "lowest_mixture_of_other_formulas": [{"formula": "ScAuGa", "space_group": "Imm2", "share_of_atoms": 0.545, "formation_energy_eV_per_atom": -0.805, "structure_is_by_analogy": true}, {"formula": "ScAu2", "space_group": "I4/mmm", "share_of_atoms": 0.235, "formation_energy_eV_per_atom": -0.874, "structure_is_from": "the Materials Project"}, {"formula": "Sc2Zn17", "space_group": "R-3m", "share_of_atoms": 0.119, "formation_energy_eV_per_atom": -0.212, "structure_is_by_analogy": true}, {"formula": "AuZn3", "space_group": "Pm-3n", "share_of_atoms": 0.1, "formation_energy_eV_per_atom": -0.18, "structure_is_from": "the Materials Project"}], "energy_above_that_mixture_meV_per_atom": 59}, "notes_on_the_results": {"notes": ["In a separate calculation of its elastic constants at 0 K, a strain lowered the structure's energy, so it came out mechanically unstable. These values are for it undistorted.", "No lower state came from starting with parallel or opposed spins."]}, "run_times": {"relaxation_and_ground_state": ["The learned potential PET-MAD, first guess at the structure, which DFT may not use (11 atoms): 14 s on 4 vCPUs (Intel Xeon).", "Our DFT code, r²SCAN single point, 8 runs (11 atoms): from 12 s (50 k-points, spin-polarised) to 39 s (192 k-points, spin-polarised, light settings) on 4 vCPUs (Intel Xeon), summing to 3.4 min.", "Our DFT code, r²SCAN single point, 4 runs (22 atoms, spin-polarised, light settings): from 14 s (128 k-points) to 38 s (96 k-points) on 16 vCPUs, summing to 89 s.", "Our DFT code, r²SCAN relaxation, 2 runs (11 atoms, 5 steps): 8 s (225 k-points) and 35 s (484 k-points) on 16 vCPUs.", "Our DFT code, r²SCAN single point with band energies (11 atoms, 243 k-points, bands at 139 k-points): 9 s on 16 vCPUs (AMD EPYC).", "Our DFT code, r²SCAN single point with density of states (11 atoms, 144 k-points, 1,152-point k-mesh for the density of states): 12 s on 16 vCPUs (Intel Xeon).", "Our DFT code, r²SCAN+SOC single point with density of states (11 atoms, 144 k-points, 1,152-point k-mesh for the density of states): 19 s on 16 vCPUs (AMD EPYC).", "Together these used 60 vCPU-minutes."]}}